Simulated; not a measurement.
{"formula": "BaSb2F12", "space_group": "P-1", "property": "point defect", "of": {"defect": "S on F's site", "site": ["F", "2i", 0.2405, 0.4017, 0.547]}, "method": {"name": "r²SCAN+rVV10 supercell at one k-point, searched from several starting structures in PBEsol, relaxed in VASP, given its energies by single points in our DFT code, corrected for its size, and set against HSE06's band edges", "program": "VASP 6.6.1 for the supercells' structures, with our DFT code for their energies, our DFT code for the band edges and the permittivity, and pydefect 0.10.1 for the correction", "known_error": "Twenty-four acceptors' levels were 0.26 eV from measured ones on average, and mostly too deep; formation energies were 0.5 eV off for Schottky and Frenkel pairs, nearly all in halides, and a like calculation of neutral oxygen vacancies was 0.8 eV off. All those tests but the oxygen vacancies' had VASP's energies for the supercells, and not our DFT code's. The cells weren't relaxed again in our DFT code, which would usually change the energies only slightly. A capture's relaxation and emission peak are more sensitive to that."}, "notes": ["The remaining notes are on the crystal's structure and ground state.", "The gap of a halide in r²SCAN+rVV10 is typically 25 to 35% too narrow, by our tests."], "values": {"host_band_gap_eV": 7.38, "stable_charges": [3, 2, 1, 0, -1], "further_charges_may_be_stable": true, "transition_levels": [{"charges": "+3/+2", "above_valence_band_eV": 2.23, "below_conduction_band_eV": 5.15}, {"charges": "+2/+1", "above_valence_band_eV": 2.24, "below_conduction_band_eV": 5.14}, {"charges": "+1/0", "above_valence_band_eV": 3.82, "below_conduction_band_eV": 3.56}, {"charges": "0/-1", "above_valence_band_eV": 5.76, "below_conduction_band_eV": 1.63}], "formation_energy_with_fermi_level_at_valence_band_top_eV": {"+3": null, "+2": null, "+1": null, "0": 1.98, "-1": 7.74}, "formation_energy_with_fermi_level_in_mid_gap_eV": 1.85, "growth_for_these_energies": {"favours_the_defect": "most", "chemical_potentials_from_elements_at_0_K_eV": {"S": 0.0, "F": -2.68}, "in_equilibrium_with": ["elemental S", "solid BaSbF₇ (structure by analogy)", "solid SbF₃ from the Materials Project"]}, "unpaired_electrons": {"+3": null, "+2": 1, "+1": null, "0": 1, "-1": 0}, "capture_of_a_carrier": {"charge_before": -1, "captures": "hole", "zero_phonon_line_eV": 5.76, "relaxation_energy_eV": 1.55, "mean_phonon_energy_meV": 40, "huang_rhys_factor": 38.7, "classical_barrier_to_nonradiative_capture_eV": 2.85, "emission_peak_if_radiative_eV": 4.21, "emission_width_at_300_K_eV": 0.73}}, "structure": {"cell": {"a": 4.916, "b": 4.924, "c": 8.864, "alpha": 101.96, "beta": 91.98, "gamma": 96.94}, "sites": [["Ba", "1a", 0, 0, 0], ["Sb", "2i", 0.4023, 0.3105, 0.7181], ["F", "2i", 0.1253, 0.4637, 0.8501], ["F", "2i", 0.1724, 0.9657, 0.7027], ["F", "2i", 0.2405, 0.4017, 0.547], ["F", "2i", 0.3116, 0.8524, 0.3812], ["F", "2i", 0.3781, 0.336, 0.2176], ["F", "2i", 0.4593, 0.7797, 0.092]], "relaxed_in": "r²SCAN+rVV10", "starting_structure": "a calculated one from the Materials Project"}, "ground_state": {"method": "r²SCAN+rVV10", "program": "our DFT code", "energy_above_hull_meV_per_atom": 0, "magnetic_order": "none"}, "notes_on_the_results": {"notes": ["Charges from +3 to −1 were calculated, in a supercell of 60 atoms whose images lie 9.8 Å apart. There, at one mean-value k-point, away from Γ, VASP relaxed 19 defect structures with PBEsol, and then, with r²SCAN+rVV10, the best at each charge that the defect held. A relaxation stops, often at its first step in the second functional, once it is predicted to gain under 4 meV more in the first or 8 meV in the second, and that gain is counted. One that runs out of steps may have up to 50 meV left. The size correction (after Kumagai and Oba) uses a static permittivity of 5.1 to 6.2 by axis. Of three sites it is on the one that is lowest at a charge of −1, by 0.49 and 0.60 eV in PBEsol. Its other charges were started only there, and on another site its levels may differ. Of the six sites that F has, only three were calculated.", "Aligned by the mean electrostatic potential, HSE06's valence-band top lies 1.13 eV below r²SCAN+rVV10's, and its conduction-band bottom 0.51 eV above r²SCAN+rVV10's, whose gap is 5.75 eV with the supercell's settings. These values leave out spin–orbit coupling, which hardly changes the ground state's gap. Unless it is said below, a deep level stays put while those edges move, so its depth changes by that edge's shift.", "The formation energies and levels are from single points in our DFT code with r²SCAN+rVV10, at the same k-point, on the structures that VASP relaxed: the perfect cell's and the defect's at charges of +3, +2, +1, 0 and −1. The elements' energies are our DFT code's too, as the chemical potentials are. The structures, the spins, the orbitals that decide which states count and the relaxation that follows a capture are VASP's. So are r²SCAN's own gap and band edges above, and the energy by which the perfect crystal traps a carrier, which therefore compares only roughly with the energies here.", "At a charge of −1, it has 2 Sb at 2.29 to 2.77 Å and 1 F at 2.76 Å, where F had 1 Sb at 1.85 Å and 1 F at 2.90 Å, and lies 0.5 Å off the site. At a charge of 0, with one unpaired electron and 87% of the atoms' spin on one S, it has 1 Sb at 2.30 Å and 3 F at 2.63 to 2.79 Å, where F had 1 Sb at 1.85 Å and 2 F at 2.82 to 2.87 Å, and lies 0.4 Å off the site. At a charge of +1, with two unpaired electrons and 82% of the atoms' spin on one S, it has 1 Sb at 2.45 Å and 8 F at 2.51 to 2.95 Å, where F had 1 Sb at 1.85 Å and 5 F at 2.83 to 2.98 Å, and lies 0.5 Å off the site. At a charge of +2, with one unpaired electron and 74% of the atoms' spin on one S, it has 1 F at 1.60 Å, where F had 1 Sb at 1.85 Å (of which 1 Sb is now 2.52 Å away), and lies 0.7 Å off the site, and one F atom has moved 0.8 Å towards the defect's site. At a charge of +3, it has 2 F at 1.59 Å, where F had 1 Sb at 1.85 Å (of which 1 Sb is now 2.79 Å away), and lies 1.0 Å off the site, and 2 F atoms have moved 0.8 to 0.9 Å towards the defect's site.", "At a charge of −1 the defect can capture a hole from the valence-band top, which frees 5.76 eV. The atoms then move, by 5.6 amu^½ Å in mass-weighted distance, and give 1.55 eV to phonons, so the emission peaks at 4.21 eV. Of that relaxation, 0.58 eV is the correction for the cell's size, mostly for the ions' polarisation beyond it. The motion and its forces are only those within the cell. By the forces that set off that motion, the phonons' mean energy is 40 meV, and so the Huang–Rhys factor is 39. That makes the band 0.59 eV wide at half its height in the cold, and 0.73 eV at 300 K. The two states' parabolas cross 2.9 eV up, which is the classical barrier to capture without light. Any error in HSE06's gap passes into these energies. Stiff modes rule the phonons' mean energy, so the Huang–Rhys factor is a lower bound. The hole is taken from its band's edge, though by this method it first traps itself in this crystal, by 1.55 eV, which would lower the zero-phonon line by as much. In our tests in GaN, this method's emission peaks were 0.15 to 0.9 eV too low.", "F₂ is taken as no richer than at 1000 K and 1 bar, and all else is at 0 K. With the Fermi level near enough to the valence-band top its energy is below zero, so it would form until it had pushed the Fermi level back.", "The size correction reaches 3.3 eV, so the energy at a charge of +3 and +2 is less sure. The charge +2 is stable by only 0.01 eV, which is within this method's error, so it may not be stable at all. No charge more positive than +3 was calculated, though it may reach one, so a level may be missing, and the formation energy too high. Each charge's spin was chosen at a k-point that splits degenerate levels, and in PBEsol unless another came close there, so a higher one may be the true one. Only the nearest neighbours are listed, so longer bonds may be left out. HSE06 often makes so wide a gap too narrow, by a few tenths of an eV or, in the widest, by over 2 eV, so levels may lie further from one edge or both than is given, and one just inside the true gap may be missed. The edges' error also passes into the formation energies of charged states, and of those with a shallow or localised carrier.", "At one or more charges, the potentials at the distant atoms, on which the correction for the supercell's size is aligned, disagree among themselves. So that correction is unusually uncertain there, and the values that it's likeliest to spoil aren't given.", "With two or more holes, this defect may have a lower structure than the search found, since the atoms around it can then bond or move in more ways than were tried. So the values that this is likeliest to change aren't given, and the others are for the structures that were found.", "The remaining notes are on the crystal's structure and ground state.", "The crystal's relaxation began in space group P1 with 15 atoms in the primitive cell, and ended within 0.03 Å of the higher symmetry of space group P-1."]}, "run_times": {"this_property": ["Our DFT code, r²SCAN single point (15 atoms, 48 k-points): 14 s on 4 vCPUs (AMD EPYC).", "Our DFT code, r²SCAN single point (15 atoms, 192 k-points): 14 s on 16 vCPUs (AMD EPYC).", "Our DFT code, r²SCAN single point with band energies, 2 runs (15 atoms): 9 s (96 k-points, bands at 4 k-points) and 17 s (48 k-points, bands at 184 k-points) on 16 vCPUs (AMD EPYC).", "Our DFT code, r²SCAN single point with band energies (15 atoms, 48 k-points, bands at 37 k-points): 22 s on 4 vCPUs (AMD EPYC).", "Our DFT code, HSE06 single point with band energies (15 atoms, 24 k-points, bands at 3 k-points): 69 s on 16 vCPUs (AMD EPYC).", "Our DFT code, r²SCAN DFPT Γ-point phonons, permittivity and Born charges with their ground state (15 atoms, 48 k-points, further k-points of its own for the field's response): 32 s on 16 vCPUs (AMD EPYC).", "pydefect, finite-size charge corrections, 21 runs: 2 to 3 s each on 4 vCPUs (AMD EPYC), summing to 59 s.", "Our DFT code, r²SCAN+rVV10 single point, 6 runs (60 atoms, 1 k-point): from 19 s (charged cell) to 41 s on 4 vCPUs (Intel Xeon), summing to 3.2 min.", "Our DFT code, r²SCAN+rVV10 single point with band energies (15 atoms, 96 k-points, bands at 4 k-points): 45 s on 4 vCPUs (Intel Xeon).", "Its runs, timed or not, include those on the perfect crystal, and any on an element, but not those behind its hull of competing phases."]}}